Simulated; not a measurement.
{"material": "Al0.75Sc0.25N with Si on 12.5% of the cation sites and compensating vacancies on 4.17% of the cation sites, stress-free", "wanted": "its permittivity, stiffness and piezoelectric constants", "series": ["Wurtzites with 6 Si on cation sites and 2 cation vacancies, in a cell of 48 formula units, stress-free: the host changes", "Al0.75Sc0.25N with 6 X on cation sites and 2 cation vacancies, in a cell of 48 formula units, stress-free: the element X changes", "Al0.75Sc0.25N with 3n Si on cation sites and n cation vacancies, in a cell of 48 formula units, stress-free: the number n changes"], "method": "Plane-wave PAW DFT in our DFT code, at 0 K, in a neutral periodic cell of 48 formula units, Al28Sc12Si6N48, with a smooth cutoff centred at 570 eV (510 in HSE06). Structures were searched with the learned potential PET-MAD, and relaxed on the forces of r²SCAN+rVV10. The cations are in one fixed quasi-random arrangement. Vacancies and guest anions are on the lowest sites that a search of the stress-free phase found. The cell's a and c are relaxed, and it keeps its hexagonal shape. Values in r²SCAN, PBEsol, LDA and HSE06 are each relaxed again in that functional, on its own lattice. Gaps are between the last filled and the first empty level on four k-points that include Γ, after a search for lower electronic states. Optical permittivities and Born charges are by perturbation theory, on k-points that our DFT code refines. The ions' harmonic response, the stiffness and the Berry phases are by finite differences on the k-point (¼, ¼, ¼), and in HSE06 on those four points.", "definitions": "Permittivities are relative and at fixed strain, stiffnesses are at fixed field, and piezoelectric constants are the proper ones. All are those of one domain, with no part from moving walls, hopping defects or a change of phase. Axis 3 is c, from a cation to the anion that it bonds along c, and the tensors are averaged about it. d33f = e33/C33 and e31f = e31 − e33·C13/C33 are a clamped film's, kt² = e33²/(e33² + ε₀·ε33·C33), and the sound speed is the longitudinal one at open circuit. The effective polar frequency is that at which one vibration with all the Born charges' strength would give the ions' part of the permittivity. The shifts are means along axis 3, for a field or a strain along it, and linearity is tested only there. Coordinations are Hoppe's effective ones.", "known_errors": ["Mean errors of r²SCAN+rVV10 against measurements at room temperature, with marks that were set beforehand: undoped wurtzites' stiffness, 5% on 15 values (mark 10%); undoped wurtzites' piezoelectric constants, 17% on 6 values (mark 20%); undoped wurtzites' static permittivity, 8% on 5 values (mark 15%); AlScN's stiffness, 5% on 14 values (mark 10%) and 8% on 6 changes with doping (mark 50%); AlScN's piezoelectric constants e, 10% on 11 values (mark 20%) and 22% on 2 changes with doping (mark 50%); AlScN's piezoelectric constants d, 13% on 7 values (mark 30%); d33 in wurtzite alloys other than AlScN, 57% on 4 values (mark 30%), which misses; their gain in d33, 37% on 6 changes with doping (mark 50%); AlN alloys' coupling, 36% on 7 values (mark 30%) and 65% on 2 changes with doping (mark 50%), which misses; AlN alloys' sound speed, 6% on 5 values (mark 7%) and 20% on 3 changes with doping (mark 50%); AlN alloys' static permittivity, 19% on 8 values (mark 20%); wurtzites' optical permittivity, 12% on 11 values (mark 10%) and 37% on 5 changes with doping (mark 50%), which misses.", "For AlN and its alloys alone, the sizes were off by these amounts: static permittivity −35 to +15% (9 values); constants e −13 to +24% (14 values); constants d −22 to +28% (9 values); coupling −4 to +94% (7 values); stiffness −16 to +14% (19 values); optical permittivity −6 to −3% (3 values).", "Most alloys' measured values are films' or resonators', and laboratories differ by up to about half, so that error may not all be the method's. Strained films, GaN's piezoelectric constants and hosts other than AlN, GaN and ZnO weren't checked against measurements.", "Against denser k-meshes, in three alloys, the semilocal permittivities, stiffnesses and e33 moved by 0.2% at most, and the shears' e by under 2%.", "In 8 polar cells VASP, along our DFT code's patterns of shifts, differed on average by 12.6% in the ions' part of ε33, 1.2% in e33 and 0.3% in C33.", "In 12 nitride alloys, the standard deviation between two or three quasi-random arrangements was 0 to 8% in e33, 1 to 12% in d33f and 0 to 5% in ε33."], "phases": {"wurtzite": {"static_permittivity_33": {"r²SCAN+rVV10": 13.6, "r²SCAN": 13.72, "PBEsol": 14.5, "LDA": 14.14, "HSE06": 13.47}, "static_permittivity_11": {"r²SCAN+rVV10": 9.49, "r²SCAN": 9.51, "PBEsol": 10.08, "LDA": 9.89, "HSE06": 9.3}, "optical_permittivity_33": {"r²SCAN+rVV10": 5.02, "r²SCAN": 5.0, "PBEsol": 5.51, "LDA": 5.45, "HSE06": 4.79}, "optical_permittivity_11": {"r²SCAN+rVV10": 4.85, "r²SCAN": 4.82, "PBEsol": 5.28, "LDA": 5.22, "HSE06": 4.63}, "e33_C_per_m2": {"r²SCAN+rVV10": 2.25, "r²SCAN": 2.23, "PBEsol": 2.4, "LDA": 2.46, "HSE06": 2.3}, "e31_C_per_m2": {"r²SCAN+rVV10": -0.55, "r²SCAN": -0.52, "PBEsol": -0.55, "LDA": -0.6, "HSE06": -0.53}, "e15_C_per_m2": {"r²SCAN+rVV10": -0.23, "r²SCAN": -0.21, "PBEsol": -0.25, "LDA": -0.27, "HSE06": -0.22}, "d33_pm_per_V": {"r²SCAN+rVV10": 13.2, "r²SCAN": 12.9, "PBEsol": 16.3, "LDA": 16.4, "HSE06": 13.7}, "d31_pm_per_V": {"r²SCAN+rVV10": -4.6, "r²SCAN": -4.4, "PBEsol": -5.6, "LDA": -5.7, "HSE06": -4.6}, "d15_pm_per_V": {"r²SCAN+rVV10": -2.2, "r²SCAN": -2.0, "PBEsol": -2.5, "LDA": -2.6, "HSE06": -2.1}, "d33f_pm_per_V": {"r²SCAN+rVV10": 9.0, "r²SCAN": 8.94, "PBEsol": 10.7, "LDA": 10.53, "HSE06": 9.37}, "e31f_C_per_m2": {"r²SCAN+rVV10": -1.59, "r²SCAN": -1.52, "PBEsol": -1.76, "LDA": -1.86, "HSE06": -1.6}, "thickness_coupling_kt2_percent": {"r²SCAN+rVV10": 14.4, "r²SCAN": 14.1, "PBEsol": 16.7, "LDA": 17.2, "HSE06": 15.3}, "C33_GPa": {"r²SCAN+rVV10": 250, "r²SCAN": 249, "PBEsol": 224, "LDA": 234, "HSE06": 246}, "C11_GPa": {"r²SCAN+rVV10": 311, "r²SCAN": 311, "PBEsol": 292, "LDA": 306, "HSE06": 314}, "C12_GPa": {"r²SCAN+rVV10": 143, "r²SCAN": 139, "PBEsol": 138, "LDA": 147, "HSE06": 141}, "C13_GPa": {"r²SCAN+rVV10": 115, "r²SCAN": 112, "PBEsol": 113, "LDA": 120, "HSE06": 115}, "C44_GPa": {"r²SCAN+rVV10": 104, "r²SCAN": 105, "PBEsol": 97, "LDA": 101, "HSE06": 106}, "sound_speed_along_c_km_per_s": {"r²SCAN+rVV10": 9.35, "r²SCAN": 9.34, "PBEsol": 8.98, "LDA": 9.09, "HSE06": 9.32}, "gap_eV": {"r²SCAN+rVV10": 2.88, "r²SCAN": 2.9, "PBEsol": 2.47, "LDA": 2.44, "HSE06": 3.79}, "lattice_constants_A": {"r²SCAN+rVV10": [3.223, 4.915], "r²SCAN": [3.227, 4.928], "PBEsol": [3.229, 4.906], "LDA": [3.205, 4.861], "HSE06": [3.225, 4.912]}, "what_explains_them_in_r²SCAN+rVV10": {"c_over_a": 1.525, "mean_u": 0.4006, "least_and_most_buckling_of_a_column_A": [0.02, 0.68], "volume_per_cation_site_A3": 22.1, "density_g_per_cm3": 3.343, "by_element": {"Al": {"coordination": 3.9, "bond_A": 1.893, "bader_charge_e": 2.5, "born_charge_11_33_e": [2.65, 2.73], "shift_against_N_pm_per_MV_per_cm": 0.27, "shift_against_N_pm_per_percent_of_strain": 1.05}, "Si": {"coordination": 3.9, "bond_A": 1.764, "bader_charge_e": 3.14, "born_charge_11_33_e": [3.22, 3.31], "shift_against_N_pm_per_MV_per_cm": 0.22, "shift_against_N_pm_per_percent_of_strain": 0.44}, "Sc": {"coordination": 4.1, "bond_A": 2.087, "bader_charge_e": 1.89, "born_charge_11_33_e": [3.03, 3.34], "shift_against_N_pm_per_MV_per_cm": 0.62, "shift_against_N_pm_per_percent_of_strain": 2.22}, "N": {"coordination": 3.4, "bond_A": 1.892, "bader_charge_e": -2.32, "born_charge_11_33_e": [-2.7, -2.84]}}, "largest_shear_stress_that_the_held_shape_leaves_GPa": 2.9, "vacancies'_and_guest_anions'_sites": [{"what": "cation vacancy", "bonded_sites": ["N", "N", "N", "N"], "nearest_dopant_A": 3.2, "nearest_vacancy_A": 5.9}, {"what": "cation vacancy", "bonded_sites": ["N", "N", "N", "N"], "nearest_dopant_A": 3.1, "nearest_vacancy_A": 5.9}], "effective_polar_frequency_11_33_per_cm": [613, 473], "ions'_part_of_the_permittivity_33": {"linear": 8.57, "between fields of ±1 MV/cm": 8.57}, "with_the_ions_clamped": {"e33_C_per_m2": -0.43, "C33_GPa": 406}, "ions'_part_of_e33_C_per_m2": {"linear": 2.69, "between strains of ±0.5%": 2.69}}}}, "changes": {"from": "AlN with Sc on 25% of the cation sites, stress-free", "the wurtzite phase's static permittivity along c": {"r²SCAN+rVV10": 1.63, "r²SCAN": 1.74, "PBEsol": 1.7, "LDA": 1.56, "HSE06": 1.61, "methods_agree_on_the_sign": "yes"}, "the wurtzite phase's e33, in C/m²": {"r²SCAN+rVV10": 0.0, "r²SCAN": 0.06, "PBEsol": 0.04, "LDA": -0.03, "HSE06": 0.03, "methods_agree_on_the_sign": "no"}, "the wurtzite phase's d33 with its plane clamped, in pm/V": {"r²SCAN+rVV10": -0.06, "r²SCAN": 0.28, "PBEsol": 0.15, "LDA": -0.31, "HSE06": 0.17, "methods_agree_on_the_sign": "no"}, "the wurtzite phase's thickness coupling kt², in %": {"r²SCAN+rVV10": -1.7, "r²SCAN": -0.9, "PBEsol": -1.3, "LDA": -2.3, "HSE06": -1.3, "methods_agree_on_the_sign": "yes"}, "the wurtzite phase's C33, in GPa": {"r²SCAN+rVV10": 2, "r²SCAN": -2, "PBEsol": 0, "LDA": 4, "HSE06": 0, "methods_agree_on_the_sign": "no"}}, "r²SCAN+rVV10_structure_of_the_wurtzite_phase": {"cell_A": [[9.668, 0.0, 0.0], [0.0, 11.164, 0.0], [0.0, 0.0, 9.83]], "fractional_positions": {"Al": "0.9987 0.0038 0.0042; 0.1550 0.2502 0.0001; 0.9975 0.1654 0.2537; 0.1639 0.4107 0.2501; 0.9973 0.0029 0.5049; 0.9902 0.1709 0.7557; 0.0004 0.5021 0.9974; 0.1595 0.9185 0.2612; 0.9906 0.4936 0.5025; 0.1690 0.7540 0.5091; 0.9963 0.6632 0.7486; 0.1641 0.9197 0.7501; 0.3289 0.1772 0.2682; 0.5032 0.4033 0.2751; 0.5060 0.7530 0.0010; 0.5099 0.9181 0.2617; 0.5075 0.7488 0.5075; 0.5071 0.9104 0.7479; 0.8320 0.2471 0.0028; 0.6648 0.1611 0.2660; 0.6768 0.9969 0.5082; 0.8269 0.2519 0.5037; 0.6704 0.1659 0.7503; 0.8412 0.7461 0.0033; 0.8390 0.9175 0.2568; 0.6860 0.5078 0.5064; 0.6810 0.6670 0.7561; 0.8434 0.9167 0.7520", "Si": "0.1434 0.2541 0.5020; 0.1504 0.4116 0.7556; 0.0039 0.6719 0.2560; 0.8360 0.4186 0.7595; 0.6589 0.5022 0.9952; 0.8381 0.7520 0.5053", "Sc": "0.1529 0.7551 0.9913; 0.3350 0.0050 0.0029; 0.4950 0.2682 0.9763; 0.3356 0.9983 0.4838; 0.3265 0.1683 0.7236; 0.5049 0.4148 0.7095; 0.3342 0.6578 0.2152; 0.3260 0.4986 0.4733; 0.3362 0.6531 0.7669; 0.6768 0.9988 0.9953; 0.8354 0.4134 0.2396; 0.6711 0.6647 0.2439", "N": "0.9995 0.0022 0.2000; 0.1577 0.2495 0.1931; 0.9966 0.1700 0.4501; 0.1318 0.3997 0.4396; 0.9991 0.0083 0.6954; 0.1334 0.2663 0.6824; 0.9913 0.1652 0.9458; 0.1292 0.4015 0.9273; 0.0146 0.5218 0.1925; 0.1450 0.7550 0.2080; 0.9914 0.6662 0.4438; 0.1473 0.9114 0.4509; 0.9935 0.4923 0.6986; 0.1534 0.7517 0.7046; 0.9817 0.6545 0.9335; 0.1556 0.9306 0.9406; 0.3336 0.0014 0.2293; 0.5001 0.2439 0.2112; 0.2908 0.1788 0.4610; 0.5235 0.4404 0.4656; 0.3369 0.9810 0.6975; 0.5078 0.2417 0.7333; 0.3115 0.1752 0.9385; 0.5245 0.4418 0.9174; 0.3336 0.4792 0.2508; 0.5103 0.7638 0.1919; 0.3348 0.6856 0.4536; 0.5241 0.9081 0.4520; 0.2940 0.4814 0.6922; 0.5203 0.7429 0.7002; 0.3377 0.6805 0.9748; 0.5067 0.9080 0.9374; 0.6737 0.9957 0.2070; 0.8328 0.2377 0.1934; 0.6943 0.1495 0.4507; 0.8328 0.4159 0.4461; 0.6776 0.9966 0.7040; 0.8316 0.2667 0.7022; 0.6793 0.1720 0.9411; 0.8249 0.4232 0.9464; 0.6519 0.4893 0.1743; 0.8580 0.7507 0.1970; 0.6895 0.6742 0.4563; 0.8414 0.9023 0.4520; 0.7078 0.5092 0.6960; 0.8416 0.7522 0.6849; 0.6761 0.6614 0.9560; 0.8535 0.9028 0.9424"}}, "run_times": ["one phase's search with PET-MAD, and its r²SCAN+rVV10 relaxations in our DFT code, 2 runs (94 atoms): 469 to 1,922 s each on 8 vCPUs (AMD EPYC).", "r²SCAN+rVV10 relaxations and responses to fields and strains, for 1 phase, in our DFT code (94 atoms): 872 s on 16 vCPUs (AMD EPYC).", "the phases relaxed again in r²SCAN, in our DFT code, with steps from PET-MAD (94 atoms): 45 s on 8 vCPUs (AMD EPYC).", "r²SCAN relaxations and responses to fields and strains, for 1 phase, in our DFT code (94 atoms): 534 s on 16 vCPUs (AMD EPYC).", "the phases relaxed again in PBEsol, in our DFT code, with steps from PET-MAD (94 atoms): 58 s on 8 vCPUs (AMD EPYC).", "PBEsol relaxations and responses to fields and strains, for 1 phase, in our DFT code (94 atoms): 435 s on 16 vCPUs (AMD EPYC).", "the phases relaxed again in LDA, in our DFT code, with steps from PET-MAD (94 atoms): 40 s on 8 vCPUs (AMD EPYC).", "LDA relaxations and responses to fields and strains, for 1 phase, in our DFT code (94 atoms): 385 s on 16 vCPUs (AMD EPYC).", "HSE06 relaxations and responses to fields and strains, for 1 phase, in our DFT code (94 atoms): 129 s on one H200."]}